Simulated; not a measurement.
{"formula": "ZnAl2SiO6", "space_group": "C2/c", "property": "effective masses", "method": {"name": "r²SCAN without spin–orbit coupling or phonons, as the bare bands' conductivity masses, averaged over each edge's carriers at 300 K", "program": "The DFT code and BoltzTraP2 26.3.1", "known_error": "We have no test on bands as narrow as its holes', whose masses depend strongly on the functional, and whose real carriers often hop as small polarons, while in our tests the electrons' masses of 12 semiconductors were 8% off HSE06's."}, "notes": ["A carrier's mass is the harmonic mean over directions.", "The distance to the next band is the least at one k-point, among the states within 0.1 eV of the edge.", "Coordinates of k are in the reciprocal axes of the conventional cell.", "The remaining notes are on the crystal's structure and ground state.", "The gap in r²SCAN is typically 20 to 30% too narrow, by our tests."], "values": {"electron_mass_mₑ": 0.54, "electron_masses_by_direction_mₑ": {"at 20° from [10−1]": 0.5, "along b": 0.55, "at 20° from [101]": 0.56}, "electron_density_of_states_mass_mₑ": 0.53, "effective_density_of_conduction_states_at_300_K_per_cm3": 9.7e+18, "conduction_bottom_at": "Γ", "distance_to_the_next_conduction_band_eV": 2.24, "hole_mass_mₑ": 3.4, "hole_masses_by_direction_mₑ": {"at 9° from a": 1.9, "along b": 5.1, "at 9° from the normal to the ab plane": 5.5}, "hole_density_of_states_mass_mₑ": 7.6, "effective_density_of_valence_states_at_300_K_per_cm3": 5.3e+20, "valence_top_at": "near k = (0.47, 0.04, 0.36)", "distance_to_the_next_valence_band_eV": 0.0}, "structure": {"cell": {"a": 10.868, "b": 11.058, "c": 5.59, "beta": 120.1}, "sites": [["Zn", "4e", 0, 0.1268, 0.25], ["Al", "8f", 0.2206, 0.0802, 0.1614], ["Si", "4e", 0, 0.7224, 0.25], ["O", "8f", 0.0774, 0.189, 0.0237], ["O", "8f", 0.1176, 0.3537, 0.7257], ["O", "8f", 0.1794, 0.0314, 0.4126]], "relaxed_in": "r²SCAN", "starting_structure": "a calculated one from the Alexandria database"}, "ground_state": {"method": "r²SCAN", "program": "dft", "energy_above_hull_meV_per_atom": 102, "magnetic_order": "none"}, "run_times": {"this_property": ["r²SCAN single point with band energies, 5 runs (20 atoms, 36 k-points): from 9 s (bands at 60 k-points) to 24 s (bands at 320 k-points) on 16 vCPUs (AMD EPYC), summing to 95 s.", "r²SCAN single point with band energies (20 atoms, 36 k-points, bands at 1 k-point): 12 s on 4 vCPUs (AMD EPYC).", "BoltzTraP2, band interpolation and Boltzmann transport (20 atoms, 6 bands, 567 irreducible k-points): 7 s on 4 vCPUs (AMD EPYC).", "Together these used 27 vCPU-minutes."]}}